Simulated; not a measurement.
{"material": "Ag(111) on B-ended ScB₂(0001) (aluminium diboride structure)", "family": "metal films on borides", "design": {"metal": "Ag(111)", "substrate": "ScB2(0001):B"}, "interface": "Ag(111) on B-ended ScB₂(0001) (aluminium diboride structure)", "metal_structure": "fcc", "model": "A clean film on a clean face, at 0 K. It is strained to a common cell with at least six of its atoms to a layer, and never to a smaller one or a multiple of that, even where the two lattices match, so it usually meets the face at many different sites. The work of adhesion is the work to part them, or twice the metal's surface energy if that is less. The contact angle follows from it by the Young–Dupré equation.", "method": "r²SCAN+rVV10 with PAW at 450 eV, in the DFT code. The learned potential PET-MAD searched for the face's reconstruction and the film's placing, and DFT relaxed the lowest that it found, with the ceramic's lower half held and the film's outer layers rigid. There is no dipole correction. Each material's crystal and surface energy, and an insulator's band edges, were calculated once beforehand, and aren't among this design's timed runs.", "check_against_measurements": {"summary": "The work of adhesion was compared with published wetting, mostly read at second hand (Samsonov 1973, Passerone 2006 and 2007, and others). Nearly all is of liquid drops, whose works were divided by 0.78, the median ratio of the liquids' measured tensions to the calculated surface energies. On 18 pairs, changes were 1.21 J/m² off, against 1.36 for predicting none. All 18 were calculated to wet fully, though 13 were measured at over 90°, perhaps on oxidised faces. Each value is then twice the metal's surface energy, whatever the substrate. With one disputed pair, Cu on TiB₂, the method is no better than predicting no change. The height is unchecked. Those pairs are all on TiB₂, ZrB₂ and HfB₂, so the other borides are unchecked, as are films of Sb, Bi and compounds.", "properties": {"work of adhesion": {"bar": "missed, with an error in a change of 1.21 J/m² where at most 0.45 was allowed, and 55% of signs right where 80% were needed", "least_change_taken_as_resolved": "1.3 J/m²"}}}, "known_limit": "The work to part is the strained film's, while the metal's surface energy is the unstrained one. The contact angle, the cap on the work of adhesion and any interface energy therefore mix the two, and may be biased where the strain changes the film's area by over 5%, as it does in this cell. The size of that bias wasn't calculated.", "warnings": ["This face's ending names its highest atoms, or an ionic crystal's highest cation, which needn't make up its whole outer plane."], "work_of_adhesion_J_per_m2": 2.48, "work_to_part_J_per_m2": 2.89, "work_to_part_before_sides_relax_J_per_m2": 2.96, "work_to_part_by_PET_MAD_J_per_m2": 2.31, "given_back_as_sides_relax_J_per_m2": {"film": 0.02, "ceramic": 0.05}, "contact_angle_degrees": 0, "metal_surface_energy_J_per_m2": 1.24, "ceramic_surface_energy_mean_of_both_faces_J_per_m2": 3.67, "first_layer_above_highest_ceramic_atom_angstrom": 2.13, "first_layer_to_nearest_ceramic_atom": {"Ag–B": {"least_angstrom": 2.28, "mean_angstrom": 2.39, "film_atoms": 9, "film_atoms_near_the_least": 9, "near_means_within_angstrom": 0.35}, "Ag–Sc": {"least_angstrom": 3.51, "mean_angstrom": 3.98, "film_atoms": 9, "film_atoms_near_the_least": 1, "near_means_within_angstrom": 0.35}}, "in_the_top_angstrom_of_a_cell_of_the_bare_face": "2 B", "area_angstrom2": 59.7, "film_principal_strains": [-0.0392, -0.0392], "angle_as_laid_between_film_shortest_in_plane_bond_and_face_shortest_repeat_degrees": 19.1, "k_mesh": [4, 4, 1], "crystals": ["ScB₂ is indexed in P6/mmm, with a = 3.139 Å, c = 3.518 Å, as DFT relaxed it. It started from the Crystallography Open Database's entry 1510831, which PET-MAD relaxed first."], "structure_relaxed_by_PET_MAD": {"cell_angstrom": [[-7.849, 2.719, 0.0], [-6.279, -5.438, 0.0], [0.0, 0.0, 29.17]], "elements": ["B", "B", "B", "B", "B", "B", "B", "B", "B", "B", "B", "B", "B", "B", "Sc", "Sc", "Sc", "Sc", "Sc", "Sc", "Sc", "B", "B", "B", "B", "B", "B", "B", "B", "B", "B", "B", "B", "B", "B", "Sc", "Sc", "Sc", "Sc", "Sc", "Sc", "Sc", "B", "B", "B", "B", "B", "B", "B", "B", "B", "B", "B", "B", "B", "B", "Sc", "Sc", "Sc", "Sc", "Sc", "Sc", "Sc", "Ag", "Ag", "Ag", "Ag", "Ag", "Ag", "Ag", "Ag", "Ag", "Ag", "Ag", "Ag", "Ag", "Ag", "Ag", "Ag", "Ag", "Ag", "Ag", "Ag", "Ag", "Ag", "Ag", "Ag", "Ag", "Ag", "Ag", "Ag", "Ag", "Ag", "Ag", "Ag", "Ag", "Ag", "Ag", "Ag"], "positions_angstrom": [[-4.699, 0.915, 14.264], [-9.412, -1.829, 14.264], [-7.862, -4.528, 14.266], [-6.287, -1.796, 14.252], [-12.568, -1.829, 14.255], [-3.117, -1.811, 14.256], [-7.847, 0.906, 14.2], [-9.417, -3.626, 14.196], [-7.851, -0.893, 14.267], [-6.298, -3.622, 14.253], [-4.7, -0.888, 14.254], [-10.977, -0.924, 14.257], [-1.556, -0.909, 14.263], [-6.291, 1.802, 14.267], [-10.993, -2.721, 12.559], [-9.418, -0.005, 12.56], [-7.847, -2.713, 12.556], [-6.274, 0.003, 12.557], [-4.707, -2.718, 12.591], [-3.135, -0.002, 12.557], [-6.283, -5.434, 12.559], [-4.707, 0.904, 10.765], [-9.417, -1.815, 10.765], [-7.847, -4.533, 10.765], [-6.275, -1.816, 10.765], [-12.556, -1.813, 10.765], [-3.139, -1.816, 10.765], [-7.847, 0.904, 10.765], [-9.418, -3.627, 10.766], [-7.847, -0.908, 10.765], [-6.276, -3.626, 10.765], [-4.708, -0.91, 10.765], [-10.989, -0.907, 10.765], [-1.569, -0.909, 10.766], [-6.279, 1.811, 10.766], [-10.988, -2.719, 9.002], [-9.418, -0.0, 9.002], [-7.849, -2.719, 9.002], [-6.279, -0.0, 9.002], [-4.709, -2.719, 9.002], [-3.139, -0.0, 9.002], [0.0, 0.0, 9.002], [-4.709, 0.907, 7.219], [-9.418, -1.812, 7.219], [-7.848, -4.531, 7.219], [-6.278, -1.812, 7.219], [-12.557, -1.812, 7.219], [-3.139, -1.812, 7.219], [-7.848, 0.907, 7.219], [-9.419, -3.625, 7.218], [-7.849, -0.907, 7.218], [-6.279, -3.625, 7.218], [-4.71, -0.907, 7.218], [-10.989, -0.907, 7.218], [-1.57, -0.907, 7.218], [-6.28, 1.812, 7.218], [-10.988, -2.719, 5.5], [-9.418, -0.0, 5.5], [-7.849, -2.719, 5.5], [-6.279, -0.0, 5.5], [-4.709, -2.719, 5.5], [-3.139, -0.0, 5.5], [-7.849, 2.718, 5.5], [-7.274, -1.794, 16.448], [-5.173, 0.007, 16.448], [-9.371, -3.62, 16.462], [-4.67, -2.712, 16.068], [-2.564, -0.915, 16.448], [-6.766, -4.52, 16.438], [-9.9, -0.911, 16.437], [-7.801, 0.911, 16.471], [-12.001, -2.716, 16.436], [-8.849, -2.112, 18.869], [-6.754, -0.298, 18.887], [-10.948, -3.921, 18.868], [-6.226, -3.016, 18.818], [-4.146, -1.219, 18.821], [-8.331, -4.836, 18.869], [-11.478, -1.2, 18.814], [-9.376, 0.6, 18.883], [-13.566, -3.016, 18.881], [-10.421, -2.417, 21.317], [-8.328, -0.604, 21.317], [-6.235, 1.208, 21.317], [-7.805, -3.323, 21.317], [-5.712, -1.511, 21.317], [-3.619, 0.302, 21.317], [-5.188, -4.23, 21.317], [-3.096, -2.417, 21.317], [-1.003, -0.604, 21.317], [-7.282, -1.813, 23.67], [-5.188, -0.0, 23.67], [-9.374, -3.625, 23.67], [-4.665, -2.719, 23.67], [-2.572, -0.907, 23.67], [-6.758, -4.532, 23.67], [-9.898, -0.907, 23.67], [-7.805, 0.906, 23.67], [-11.991, -2.719, 23.67]]}, "structure_relaxed_by_DFT": {"cell_angstrom": [[-7.849, 2.719, 0.0], [-6.279, -5.438, 0.0], [0.0, 0.0, 29.17]], "elements": ["B", "B", "B", "B", "B", "B", "B", "B", "B", "B", "B", "B", "B", "B", "Sc", "Sc", "Sc", "Sc", "Sc", "Sc", "Sc", "B", "B", "B", "B", "B", "B", "B", "B", "B", "B", "B", "B", "B", "B", "Sc", "Sc", "Sc", "Sc", "Sc", "Sc", "Sc", "B", "B", "B", "B", "B", "B", "B", "B", "B", "B", "B", "B", "B", "B", "Sc", "Sc", "Sc", "Sc", "Sc", "Sc", "Sc", "Ag", "Ag", "Ag", "Ag", "Ag", "Ag", "Ag", "Ag", "Ag", "Ag", "Ag", "Ag", "Ag", "Ag", "Ag", "Ag", "Ag", "Ag", "Ag", "Ag", "Ag", "Ag", "Ag", "Ag", "Ag", "Ag", "Ag", "Ag", "Ag", "Ag", "Ag", "Ag", "Ag", "Ag", "Ag", "Ag"], "positions_angstrom": [[-4.703, 0.912, 14.201], [-9.416, -1.828, 14.197], [-7.862, -4.531, 14.204], [-6.276, -1.804, 14.192], [-12.571, -1.817, 14.193], [-3.132, -1.822, 14.193], [-7.851, 0.902, 14.156], [-9.421, -3.627, 14.154], [-7.853, -0.898, 14.203], [-6.287, -3.617, 14.192], [-4.699, -0.904, 14.193], [-10.991, -0.919, 14.194], [-1.56, -0.91, 14.198], [-6.29, 1.802, 14.202], [-10.995, -2.723, 12.53], [-9.419, -0.008, 12.53], [-7.849, -2.716, 12.529], [-6.276, 0.001, 12.53], [-4.709, -2.72, 12.537], [-3.136, -0.004, 12.528], [-6.286, -5.436, 12.531], [-4.71, 0.905, 10.754], [-9.42, -1.813, 10.753], [-7.849, -4.532, 10.753], [-6.279, -1.814, 10.757], [-12.558, -1.813, 10.757], [-3.141, -1.814, 10.756], [-7.849, 0.906, 10.76], [-9.419, -3.626, 10.76], [-7.849, -0.907, 10.752], [-6.279, -3.625, 10.756], [-4.71, -0.907, 10.756], [-10.989, -0.907, 10.756], [-1.571, -0.907, 10.753], [-6.28, 1.812, 10.753], [-10.988, -2.719, 9.002], [-9.418, 0.0, 9.002], [-7.849, -2.719, 9.002], [-6.279, 0.0, 9.002], [-4.709, -2.719, 9.002], [-3.139, 0.0, 9.002], [0.0, 0.0, 9.002], [-4.709, 0.907, 7.219], [-9.418, -1.812, 7.219], [-7.848, -4.531, 7.219], [-6.278, -1.812, 7.219], [-12.557, -1.812, 7.219], [-3.139, -1.812, 7.219], [-7.848, 0.907, 7.219], [-9.419, -3.625, 7.218], [-7.849, -0.907, 7.218], [-6.279, -3.625, 7.218], [-4.71, -0.907, 7.218], [-10.989, -0.907, 7.218], [-1.57, -0.907, 7.218], [-6.28, 1.812, 7.218], [-10.988, -2.719, 5.5], [-9.418, -0.0, 5.5], [-7.849, -2.719, 5.5], [-6.279, -0.0, 5.5], [-4.709, -2.719, 5.5], [-3.139, -0.0, 5.5], [-7.849, 2.718, 5.5], [-7.291, -1.822, 16.36], [-5.204, -0.0, 16.365], [-9.37, -3.628, 16.43], [-4.672, -2.718, 16.049], [-2.579, -0.897, 16.36], [-6.75, -4.55, 16.35], [-9.886, -0.891, 16.347], [-7.802, 0.907, 16.435], [-11.97, -2.722, 16.343], [-8.85, -2.104, 18.79], [-6.752, -0.309, 18.802], [-10.94, -3.932, 18.791], [-6.217, -3.019, 18.731], [-4.138, -1.218, 18.74], [-8.314, -4.827, 18.79], [-11.467, -1.2, 18.729], [-9.373, 0.614, 18.798], [-13.545, -3.017, 18.795], [-10.426, -2.414, 21.205], [-8.333, -0.601, 21.205], [-6.24, 1.212, 21.205], [-7.81, -3.32, 21.205], [-5.717, -1.507, 21.205], [-3.624, 0.305, 21.205], [-5.194, -4.226, 21.205], [-3.101, -2.414, 21.205], [-1.008, -0.601, 21.205], [-7.287, -1.809, 23.558], [-5.194, 0.003, 23.558], [-9.38, -3.622, 23.558], [-4.67, -2.716, 23.558], [-2.578, -0.903, 23.558], [-6.763, -4.528, 23.558], [-9.903, -0.903, 23.558], [-7.81, 0.91, 23.558], [-11.996, -2.716, 23.558]]}, "work_of_adhesion_is_capped": "The calculated work to part is larger than the metal's own work of cohesion, so the work of adhesion is the latter. The work to part is the interface's, and a margin of under about 0.1 J/m² doesn't settle which would break first.", "run_times": ["search of a film's placings with PET-MAD (99 atoms): 36 s on 16 vCPUs (AMD EPYC).", "r²SCAN+rVV10 relaxation of a slab, 5 runs (36 to 99 atoms): 39 to 259 s each on 16 vCPUs (AMD EPYC, Intel Xeon)."]}